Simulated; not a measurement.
{"title": "A matched pair for the selective deposition of Mo: MoO₂Cl₂, with SiMe₂(C₂H₄CF₃)(NMe₂) as the inhibitor, on TiN(100) and on Al₂O₃", "precursor": "MoO₂Cl₂ [dichlorodioxomolybdenum]", "inhibitor": "SiMe₂(C₂H₄CF₃)(NMe₂) [(dimethylamino)dimethyl(3,3,3-trifluoropropyl)silane]", "series": ["Selective deposition: MoO₂Cl₂ [dichlorodioxomolybdenum], after each inhibitor, on two surfaces. The first is bare TiN(100), and the second is amorphous Al₂O₃ with 7.2 OH per nm²"], "method": "Plane-wave PAW DFT, on periodic slabs. Learned potentials quenched any glass and proposed the poses and paths, and r²SCAN+rVV10 refined the lowest, so it gives the structures, bond lengths and charges. The other functionals' energies are single points on those structures, with hybrids only where the slab has a gap. A lower pose or path may exist, and only a few sorts of first reaction were searched. On a layer those were up to three sorts at what is left of the surface, and one attack on the inhibitor.", "known_errors": "Such calculations failed our test of whether they predict a measured selectivity. A kinetic rule, which we fixed beforehand, turned their energies into a call of growth on one surface, on the other, or with no selectivity. It was right for 22 of 50 published cases (44%), where always saying “no selectivity” is right for 25. Of the 25 selective cases it got 6 and had 3 backwards, and it called 9 of the other 25 selective. Where all the functionals agreed it was right for 19 of 38. On 24 further cases it got 11, as does that same guess. This tests the slabs, the energies and that rule together, and says nothing of any one energy's accuracy. The simpler comparisons of rates that are given here weren't tested themselves, and neither they nor the methods' agreement should be read as a forecast of whether or where a film grows. Each surface is one small, ideal patch, which is taken to stay as it is. A rate is that of the most reactive site that was found, however scarce, so a face with few such sites can seem as reactive as one with many. Steps, grain boundaries, dirt, later reactions, the precursor's decomposition in the gas and the growth of nuclei are left out, so a ratio of first steps' rates isn't a film's selectivity. This method's transition states missed our check against measurements: r²SCAN+rVV10 put 18 of 19, mostly of small molecules on silicon and metals, lower against the gas than experiments do, and was off by 0.38 eV on average (76% of their mean size, or 3.7 decades in a rate at 250 °C), and rev-vdW-DF2 by 0.30 eV (59%). A second check judged r²SCAN+rVV10's mean errors by pass marks that we fixed beforehand. Its measurements are mostly of small molecules, and its desorptions mostly of weakly bound ones, near 200 K. The 55 free-energy barriers to desorption from metals were 22% off, mostly too high, which passes, but is no better than guessing one value for all (rev-vdW-DF2 was 30% off, mostly too low, and misses). Without Au and Ag r²SCAN+rVV10's error is 32%, which would miss. The 31 on bare oxides and graphite were 18% off, which passes (rev-vdW-DF2 was 29% off, and misses). The 20 prefactors of desorption were 1.5 decades off, mostly too high, which only just passes, but is no better than guessing one value for all. The 16 free-energy barriers to a first reaction on metals were 26% off, mostly too low, which misses (rev-vdW-DF2 was 26% off, mostly too low, and misses). The 14 free-energy barriers to a layer's decomposition on metals were 51% off, mostly too high, which misses, and is no better than guessing one value for all (rev-vdW-DF2 was 50% off, and misses). The worst was four times too high, in a perfect layer that left its fragments no free site, and 3 more layers gave no value. The 10 chances that a precursor reacts at a collision were 4.2 decades off, too high in 8, which misses, and is no better than guessing one value for all (rev-vdW-DF2 was 4.0 decades off, too high in 8, and misses). About half of those references are our estimates from the dose that saturates a face, whereas the calculation is for its best site. The 12 chances that H₂ or CH₄ reacts at a collision with a metal were 1.6 decades off, too high in 12, which passes (rev-vdW-DF2 was 1.0 decades off, too high in 10, and passes). The 43 full layers' densities were 27% off, which misses. On metals the outcome was right for 42 of 43 molecules that react on heating, and 18 of 27 that leave whole, which misses. Another 5 of its slowest cases hadn't ended. No rate was checked for a precursor of Mo, Ru or Hf, on a native oxide, or for any precursor on a layer. The Al₂O₃ slab isn't in its lowest form. The values here count from the slab as it was prepared, unless they say otherwise.", "definitions": "Energies are electronic ones, in eV, with no zero-point term. A binding energy, a top and a reaction energy count from the surface and the molecule apart, and are negative where they lie lower. A reaction's top is its highest saddle, or what stands in for one, and its products may lie higher still. Its barrier is that top above the whole molecule's bound state, as it's given. No barrier was searched between that state and the gas or a path's start, so the desorption barrier is taken as the binding's size. A reaction's values are those of the site where its path was followed, and its product may lie lower at another. A table of the fastest reaction's rates takes each method's own fastest at each temperature. But on a layer each reaction's way in from the gas was followed too, and gives the top where it's the harder step. A layer's loss counts from the intact layer, with any co-reactant apart. It's that of one of the better-held molecules, so a weaker one may go sooner, and the last ones later. A method that has no value for it is given r²SCAN+rVV10's in the fates. Those and the uptakes are a freshly dosed layer's, before any co-reactant. A star marks what is bound to the surface, and ·H a molecule or ligand that has taken up a hydrogen.", "rates": {"about": "Rates are by transition-state theory, from each named method's energies on r²SCAN+rVV10's structures, with a value for each temperature. The spread is the range of the methods' logarithms. rev-vdW-DF2 and optB88-vdW are close kin, so their agreement shows little. Gases are ideal, with their translation, rigid rotation, symmetry number and spin. Calculated vibrations are r²SCAN+rVV10's harmonic ones, of the whole molecule and of the surface's light atoms that it engages. A small imaginary one counts as real, and any under 50 cm⁻¹ is raised to that. Estimated vibrations come from a rule of ours, which turns a gas's rigid motions into soft vibrations and is fitted to calculated ones, so their prefactors are only typical ones. On 919 calculated states, most of them outside that fit, it misses the free energy's thermal part by 12% on average (about 13-fold in a rate at 280 °C), and by far more with bulky ligands, so it's shifted to match a like calculated state where there is one. Every site is taken to cover 0.2 nm², to match the calculated one, to ignore its neighbours and to trap each molecule that strikes it while it's empty. Desorption follows from that by detailed balance. “At once” marks a constant over kT/h, about 10¹³ s⁻¹, where this theory fails and no spread is given. A reaction's rate is how fast an unreacted site is converted for good, if that were its only reaction. A product can fall back until its by-product leaves, or until a further step uses it up, which is assumed to take a second. Only the time that a site spends unreacted is counted, so a rate can exceed that step's. A layer's group that leaves as a molecule counts as lost only once it's in the gas. An H atom that splits off an arriving molecule on a metal is assumed not to return. The rate includes the wait for a molecule, so it can't exceed the collisions, and methods that all reach that limit may still differ on the barrier. Tunnelling, other conformers and a weakly bound molecule's free gliding are left out, so the spread isn't the whole error. These are single steps on an ideal face, and not rates of growth.", "celsius": [250, 400, 550], "pressures_Pa": {"precursor": 10, "inhibitor": 100}}, "surfaces": {"TiN(100)": {"is": "bare TiN(100)", "work_function_eV": {"r²SCAN+rVV10": 2.79}}, "Al₂O₃": {"is": "amorphous Al₂O₃ with 7.2 OH per nm²", "note": "This is one patch of 1.1 nm² of one glass, whose sites differ from each other and from other patches'.", "slab's_band_edges_from_the_vacuum_eV": {"r²SCAN+rVV10": {"highest_filled": -6.72, "lowest_empty": -2.14}, "HSE06-D3(BJ)": {"highest_filled": -7.6, "lowest_empty": -1.92}}}}, "precursor_on_the_clean_surfaces": {"TiN(100)": {"cell": "1.16 nm², 104 atoms before the gas, 3×3 k-points and 540 eV", "whole_molecule": {"held_by": "2 bonds between its O and the face's Ti, 1 bond between its Mo and the face's N and 2 bonds between its Cl and the face's Ti", "shortest_distances_Å": {"its O to the face's Ti": 1.91, "its Mo to the face's N": 2.03, "its Cl to the face's Ti": 2.45}, "its_most_stretched_bond": "Mo–Cl, by 13%", "bader_charge_of_the_bound_molecule_e": -1.6, "binding_energy_eV": {"r²SCAN+rVV10": -4.87, "rev-vdW-DF2": -4.16, "optB88-vdW": -4.36, "spread": "0.71 eV (15%)"}, "vibrations": "calculated", "desorption": {"log10_prefactor_per_second_at_400_C": 18.5, "log10_rate_constant_per_second": {"r²SCAN+rVV10": [-27.1, -16.9, -10.5], "rev-vdW-DF2": [-20.3, -11.6, -6.1], "optB88-vdW": [-22.2, -13.1, -7.4], "spread": [6.8, 5.3, 4.4]}}}, "fastest_reaction_by_r²SCAN+rVV10_at_400_C": {"equation": "MoO₂Cl₂ → MoO₂Cl* + Cl*", "doubts": ["Some of these results are doubtful; see the notes after them."], "sort": "scission of its Mo–Cl bond", "lengths_at_its_top_Å": {"Mo–Cl, parting": 4.0}, "bader_charge_of_the_gas's_atoms_at_its_end_e": -1.69, "reaction_energy_eV": {"r²SCAN+rVV10": -4.26, "rev-vdW-DF2": -3.53, "optB88-vdW": -3.77, "spread": "0.73 eV (17%)"}, "vibrations": "calculated", "log10_prefactor_per_second_at_400_C": 12.6, "notes_on_the_results": {"doubts": ["By r²SCAN+rVV10 at 400 °C its product mostly falls back, so its rate rests on the assumed further step, and would be higher if that is quicker."]}}}, "Al₂O₃": "It isn't given here."}, "inhibitor_on_the_clean_surfaces": {"TiN(100)": {"cell": "1.16 nm², 104 atoms before the gas, 3×3 k-points and 570 eV", "whole_molecule": {"held_by": "1 bond between its N and the face's Ti", "shortest_distances_Å": {"its N to the face's Ti": 2.56}, "its_most_stretched_bond": "Si–N, by 3%", "bader_charge_of_the_bound_molecule_e": -0.12, "binding_energy_eV": {"r²SCAN+rVV10": -1.4, "rev-vdW-DF2": -1.1, "optB88-vdW": -1.37, "spread": "0.30 eV (21%)"}, "vibrations": "calculated", "desorption": {"log10_prefactor_per_second_at_400_C": 20.0, "log10_rate_constant_per_second": {"r²SCAN+rVV10": [7.6, 10.4, 12.1], "rev-vdW-DF2": [10.5, 12.6, "at once"], "optB88-vdW": [7.9, 10.6, 12.3], "spread": [2.9, 2.2, null]}}}, "fastest_reaction_by_r²SCAN+rVV10_at_400_C": {"equation": "SiMe₂(C₂H₄CF₃)(NMe₂) → C₇H₁₅F₃NSi* + H*, by C–H scission, on the face's metal atoms", "doubts": ["Some of these results are doubtful; see the notes after them."], "sort": "scission of one of its C–H bonds on the face's metal atoms", "lengths_at_its_top_Å": {"C–H, parting": 1.67}, "bader_charge_of_the_gas's_atoms_at_its_end_e": -1.16, "reaction_energy_eV": {"r²SCAN+rVV10": -1.26, "rev-vdW-DF2": -0.7, "optB88-vdW": -1.07, "spread": "0.56 eV (44%)"}, "vibrations": "calculated", "log10_prefactor_per_second_at_400_C": 12.3, "notes_on_the_results": {"doubts": ["By r²SCAN+rVV10 at 400 °C its H could return within a second, so its rate holds only if that H is carried off."]}}, "other_reactions": [{"equation": "SiMe₂(C₂H₄CF₃)(NMe₂) → C₇H₁₅F₃NSi* + H*, by C–H scission, with the H going to the face's N", "doubts": ["Some of these results are doubtful; see the notes after them."], "r²SCAN+rVV10": {"reaction_energy_eV": -0.61}, "notes_on_the_results": {"doubts": ["At 400 °C its product mostly falls back.", "On its path the molecule comes near its periodic image, so the values include that contact.", "Its reaction energy is that of a lower form of the product, to which no way was calculated."]}}, {"equation": "SiMe₂(C₂H₄CF₃)(NMe₂) → SiMe₂(C₂H₄CF₃)* + NMe₂* (one of its paths)", "r²SCAN+rVV10": {"reaction_energy_eV": -0.68}, "notes_on_the_results": {"doubts": ["At 400 °C its product mostly falls back."]}}, {"equation": "SiMe₂(C₂H₄CF₃)(NMe₂) → SiMe₂(C₂H₄CF₃)* + NMe₂* (one of its paths)", "doubts": ["Some of these results are doubtful; see the notes after them."], "r²SCAN+rVV10": {"reaction_energy_eV": -0.84}, "notes_on_the_results": {"doubts": ["At 400 °C its product mostly falls back.", "On its path the molecule comes near its periodic image, so the values include that contact."]}}]}, "Al₂O₃": {"cell": "1.11 nm², 111 atoms before the gas, 1×1 k-points and 570 eV", "whole_molecule": {"held_by": "1 bond between its N and the face's Al", "shortest_distances_Å": {"its N to the face's Al": 2.13}, "its_most_stretched_bond": "Si–N, by 6%", "bader_charge_of_the_bound_molecule_e": 0.0, "binding_energy_eV": {"r²SCAN+rVV10": -1.45, "rev-vdW-DF2": -1.22, "optB88-vdW": -1.58, "HSE06-D3(BJ)": -1.34, "ωB97M-V": -1.59, "spread": "0.37 eV (26%)"}, "vibrations": "calculated", "desorption": {"log10_prefactor_per_second_at_400_C": 20.8, "log10_rate_constant_per_second": {"r²SCAN+rVV10": [8.6, 11.3, 13.0], "rev-vdW-DF2": [10.7, 13.0, "at once"], "optB88-vdW": [7.3, 10.3, 12.2], "HSE06-D3(BJ)": [9.6, 12.1, "at once"], "ωB97M-V": [7.2, 10.3, 12.2], "spread": [3.5, 2.7, null]}}}, "fastest_reaction_by_r²SCAN+rVV10_at_400_C": {"equation": "O–H* + SiMe₂(C₂H₄CF₃)(NMe₂) → O–SiMe₂(C₂H₄CF₃)* + HNMe₂", "doubts": ["Some of these results are doubtful; see the notes after them."], "sort": "exchange of its NMe₂ with the face's O–H", "lengths_at_its_top_Å": {"O–H, parting": 2.3, "H–N, forming": 1.04, "Si–O, forming": 2.35}, "reaction_energy_with_the_by_product_in_the_gas_eV": {"r²SCAN+rVV10": -1.28, "rev-vdW-DF2": -1.09, "optB88-vdW": -1.33, "HSE06-D3(BJ)": -1.23, "ωB97M-V": -1.32, "spread": "0.24 eV (19%)"}, "desorption_barrier_of_the_by_product_eV": {"r²SCAN+rVV10": 0.82, "rev-vdW-DF2": 0.8, "optB88-vdW": 0.93, "HSE06-D3(BJ)": 0.84, "ωB97M-V": 0.79, "spread": "0.14 eV (17%)"}, "vibrations": "calculated", "log10_prefactor_per_second_at_400_C": 11.4, "notes_on_the_results": {"doubts": ["A stretch of its way has no located saddle, and a higher one may lie there.", "One of its bonds parts where no saddle was located, so its saddle is that of another stage."]}}, "other_reactions": [{"equation": "SiMe₂(C₂H₄CF₃)(NMe₂) → SiMe₂(C₂H₄CF₃)* + NMe₂*", "doubts": ["Some of these results are doubtful; see the notes after them."], "r²SCAN+rVV10": {"reaction_energy_eV": 0.0}, "notes_on_the_results": {"doubts": ["At 400 °C its product mostly falls back.", "On its path the molecule comes near its periodic image, so the values include that contact."]}}]}}, "inhibitor_layers": {"TiN(100)": {"form": "a layer of SiC₇H₁₅NF₃ from SiMe₂(C₂H₄CF₃)(NMe₂), held by C–Ti and N–Ti bonds (SiMe₂(C₂H₄CF₃)(NMe₂) → SiC₇H₁₅NF₃* + ½ H₂)", "molecules_in_the_cell": 3, "molecules_per_nm2": 1.7, "height_Å": 5.8, "bonds_to_the_face": {"C–Ti": {"for_each_molecule": 1.0, "mean_Å": 2.21}, "N–Ti": {"for_each_molecule": 1.0, "mean_Å": 2.44}}, "share_of_the_face_hidden_from_above": 0.88, "widest_opening_from_above_Å": 2.9, "widest_opening_with_one_missing_Å": 5.2, "energy_of_adding_the_first_eV": {"r²SCAN+rVV10": -1.19, "rev-vdW-DF2": -0.78, "optB88-vdW": -1.08, "spread": "0.41 eV (34%)"}, "notes_on_the_results": {"doubts": ["By r²SCAN+rVV10 this form wouldn't be taken up in 100 s at 100 Pa and then stay for a second, between 100 and 300 °C, so the layer may not form."]}}, "Al₂O₃": {"height_Å": 3.9, "bonds_to_the_face": {"Si–O": {"for_each_molecule": 1.0, "mean_Å": 1.61}, "F–Al": {"for_each_molecule": 0.5, "mean_Å": 2.29}}, "share_of_the_face_hidden_from_above": 0.83, "widest_opening_with_one_missing_Å": 6.3, "face's_protons_left_in_the_cell": {"O–H": 6}, "energy_of_adding_the_first_eV": {"r²SCAN+rVV10": -1.4, "rev-vdW-DF2": -1.26, "optB88-vdW": -1.48, "HSE06-D3(BJ)": -1.44, "ωB97M-V": -1.42, "spread": "0.22 eV (16%)"}, "loss_by_heat": {"equation": "C₅H₁₀F₃OSi* + H* → C₅H₁₁F₃OSi", "note": "In r²SCAN+rVV10 its top is crossed far faster than this, and the rate is set by the escape of what leaves.", "reaction_energy_with_the_by_product_adsorbed_eV": {"r²SCAN+rVV10": 1.27, "rev-vdW-DF2": 1.2, "optB88-vdW": 1.24, "HSE06-D3(BJ)": 1.26, "ωB97M-V": 1.27, "spread": "0.07 eV (6%)"}, "reaction_energy_with_the_by_product_in_the_gas_eV": {"r²SCAN+rVV10": 2.58, "rev-vdW-DF2": 2.45, "optB88-vdW": 2.81, "HSE06-D3(BJ)": 2.5, "ωB97M-V": 2.64, "spread": "0.36 eV (14%)"}, "vibrations": "calculated", "log10_rate_per_molecule_per_second": {"r²SCAN+rVV10": [-4.5, 0.8, 4.0], "rev-vdW-DF2": [-3.3, 1.7, 4.8], "optB88-vdW": [-6.8, -1.0, 2.6], "HSE06-D3(BJ)": [-3.7, 1.4, 4.4], "ωB97M-V": [-5.1, 0.3, 3.6], "spread": [3.5, 2.7, 2.2]}}}}, "precursor_on_a_full_layer": {"TiN(100)": "It wasn't calculated, since this layer isn't shown to stay at any of these temperatures, by any of the methods.", "Al₂O₃": {"note": "These take the layer as given, though r²SCAN+rVV10 doesn't show it to stay at 400 or 550 °C.", "cell": "1.11 nm², with 147 atoms in the slab and its layer, 1×1 k-points and a cutoff of 570 eV", "doubts": ["Some of these results are doubtful; see the notes after them."], "whole_molecule": {"held_by": "hydrogen bonding of its O to the face's H", "shortest_distances_Å": {"its O to the face's H": 1.97}, "height_of_its_Mo_above_the_undisturbed_layer's_highest_heavy_atom_Å": 0.7, "bader_charge_of_the_bound_molecule_e": 0.0, "binding_energy_eV": {"r²SCAN+rVV10": -0.45, "rev-vdW-DF2": -0.37, "optB88-vdW": -0.56, "HSE06-D3(BJ)": -0.5, "ωB97M-V": -0.43, "spread": "0.19 eV (42%)"}, "vibrations": "estimated", "desorption": {"log10_rate_constant_per_second": {"r²SCAN+rVV10": ["at once", "at once", "at once"], "rev-vdW-DF2": ["at once", "at once", "at once"], "optB88-vdW": [12.4, "at once", "at once"], "HSE06-D3(BJ)": [13.0, "at once", "at once"], "ωB97M-V": ["at once", "at once", "at once"]}}}, "other_reactions": [{"equation": "O–[C₅H₁₀F₃Si]* + MoO₂Cl₂ → O–MoOCl₂(O[C₅H₁₀F₃Si])*, where the inhibitor's group is in square brackets", "doubts": ["Some of these results are doubtful; see the notes after them."], "r²SCAN+rVV10": {"reaction_energy_eV": -0.78}, "notes_on_the_results": {"doubts": ["At 400 °C its product mostly falls back.", "Other bonds changed too, or an inhibitor was pushed up, and the energies include that."]}}], "notes_on_the_results": {"doubts": ["D3's coefficients for Mo switch near these structures, by a step of about 0.10 eV for each such atom, so HSE06-D3(BJ)'s values are less sure."]}}}, "precursor_on_a_layer_with_one_molecule_missing": {"TiN(100)": "It wasn't calculated, since this layer isn't shown to stay at any of these temperatures, by any of the methods.", "Al₂O₃": {"note": "These take the layer as given, though r²SCAN+rVV10 doesn't show it to stay at 400 or 550 °C.", "cell": "1.11 nm², with 129 atoms in the slab and its layer, 1×1 k-points and a cutoff of 570 eV", "whole_molecule": {"held_by": "bonding of its Mo to the face's O, hydrogen bonding of its O to the face's H and hydrogen bonding of its Cl to the face's H", "shortest_distances_Å": {"its O to the face's H": 1.79, "its Mo to the face's O": 2.11}, "height_of_its_Mo_above_the_undisturbed_layer's_highest_heavy_atom_Å": -1.6, "bader_charge_of_the_bound_molecule_e": -0.16, "binding_energy_eV": {"r²SCAN+rVV10": -1.52, "rev-vdW-DF2": -1.33, "optB88-vdW": -1.53, "HSE06-D3(BJ)": -1.61, "ωB97M-V": -1.45, "spread": "0.28 eV (18%)"}, "vibrations": "estimated", "desorption": {"log10_prefactor_per_second_at_400_C": 17.8, "log10_rate_constant_per_second": {"r²SCAN+rVV10": [3.2, 6.4, 8.5], "rev-vdW-DF2": [5.0, 7.9, 9.7], "optB88-vdW": [3.1, 6.4, 8.4], "HSE06-D3(BJ)": [2.3, 5.7, 7.9], "ωB97M-V": [3.8, 6.9, 8.9], "spread": [2.7, 2.2, 1.8]}}}, "fastest_reaction_by_r²SCAN+rVV10_at_400_C": {"equation": "O–H* + MoO₂Cl₂ → O–MoO₂Cl* + HCl", "sort": "exchange of its Cl with the face's O–H", "lengths_at_its_top_Å": {"O–H, parting": 1.32, "H–Cl, forming": 1.46, "Mo–O, forming": 1.88}, "reaction_energy_with_the_by_product_in_the_gas_eV": {"r²SCAN+rVV10": -0.72, "rev-vdW-DF2": -0.67, "optB88-vdW": -0.81, "HSE06-D3(BJ)": -0.87, "ωB97M-V": -0.7, "spread": "0.20 eV (28%)"}, "desorption_barrier_of_the_by_product_eV": {"r²SCAN+rVV10": 0.18, "rev-vdW-DF2": 0.11, "optB88-vdW": 0.18, "HSE06-D3(BJ)": 0.16, "ωB97M-V": 0.16, "spread": "0.07 eV (39%)"}, "vibrations": "calculated and estimated", "log10_prefactor_per_second_at_400_C": 13.2}, "other_reactions": [{"equation": "O–[C₅H₁₀F₃Si]* + MoO₂Cl₂ → O–MoO₂Cl* + [C₅H₁₀F₃Si]Cl, where the inhibitor's group is in square brackets", "doubts": ["Some of these results are doubtful; see the notes after them."], "r²SCAN+rVV10": {"reaction_energy_with_the_by_product_in_the_gas_eV": -0.38}, "notes_on_the_results": {"doubts": ["Other bonds changed too, or an inhibitor was pushed up, and the energies include that."]}}]}}, "comparison": {"about": "These are calculated steps on ideal slabs, and no forecast of whether or where a film grows, even where the methods agree. A rule that we built on such steps called 22 of 50 published cases of selective deposition rightly (44%), where always saying “no selectivity” gets 25. What follows comes from the same states as the rates above. The precursor's uptake is how often an empty site gains it for at least a second. Where the bound molecule stays that long, every collision is assumed to count, less any that a calculated saddle before that state turns back. Otherwise it's the collisions times the chance of its likeliest reaction that leaves its central atom there. It has a range where a product can fall back or carry that atom off, or where the whole molecule, if it ignored its neighbours, would fill most sites but leaves within a second, as the further step that uses that state up takes a second or no time. Where r²SCAN+rVV10 has a by-product leave within that second, its calculated exit is the further step, and gives no range. By our own criterion the inhibitor stays where a lone molecule takes the layer's form within 100 s at 100 Pa, and then can't return to the gas within a second. A form that loses an H to a metal, or an acidic one to a bare metallic nitride's N or a metal's adsorbed O (whose hop to the metal is assumed), stays instead unless it's over 0.2 eV uphill in free energy, with that H adsorbed or gone as H₂ at 0.1 Pa, and always where we lack the H's energy. The layer is then taken to be complete, unless heat removes one of its molecules, or takes one over the top of a scission on a metal (other than a β hydrogen's), within a second, which may only thin it, and the precursor then has no rate. Nor has it where a form that wouldn't last crosses such a top, or loses one of two fragments other than H, sooner than it returns to the gas. Otherwise, where no form stays the surface is taken to be clean, though a few molecules may still break there, and where only another form does, whose layer wasn't calculated, the precursor has no rate. A layer is full by our own cut-off on what a further molecule gains, and a missing molecule's site is as it was before the inhibitor came. Further bonds, cross-links and reactions of a molecule's leftover ligands are left out, and only a few sorts of loss were searched. A form that has given off a by-product is assumed not to return, though on a hydroxylated oxide it might, by taking a neighbouring OH's proton.", "the_inhibitor's_fate": {"TiN(100)": {"r²SCAN+rVV10": ["reacts too slowly to stay", "reacts too slowly to stay", "reacts too slowly to stay"], "rev-vdW-DF2": ["reacts too slowly to stay", "doesn't stay", "doesn't stay"], "optB88-vdW": ["reacts too slowly to stay", "reacts too slowly to stay", "doesn't stay"]}, "Al₂O₃": {"r²SCAN+rVV10": ["stays", "thins or decomposes", "thins or decomposes"], "rev-vdW-DF2": ["stays", "reacts too slowly to stay", "reacts too slowly to stay"], "optB88-vdW": ["stays", "stays", "thins or decomposes"], "HSE06-D3(BJ)": ["stays", "thins or decomposes", "reacts too slowly to stay"], "ωB97M-V": ["stays", "thins or decomposes", "thins or decomposes"]}}, "at_400_C": {"the inhibitor": "By r²SCAN+rVV10, on TiN(100) the inhibitor reacts too slowly to stay, and on Al₂O₃ it thins or decomposes. On TiN(100) the inhibitor would react in about 10^3.1 s, so a longer dose or a slightly lower barrier would leave some of it. On Al₂O₃ heat removes a better-held molecule of the layer in about 10^-1 s (C₅H₁₀F₃OSi* + H* → C₅H₁₁F₃OSi, +2.6 eV). What that leaves can differ from the calculated gap. By rev-vdW-DF2, on Al₂O₃ it reacts too slowly to stay. By optB88-vdW, on Al₂O₃ it stays."}}}